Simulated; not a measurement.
{"formula": "LuPbH", "space_group": "P-6m2", "property": "Bader charges", "method": {"name": "r²SCAN, with Bader's analysis of the density", "program": "our DFT code", "known_error": "In our tests on over 100 crystals, our DFT code's and VASP's mean charges of an element differed by 0.01 e in the median, and by about 0.3 e at most, in perchlorates, where our DFT code's match a calculation with all the electrons."}, "notes": ["A Bader charge is not an oxidation state: in a salt it's usually smaller, and in an alloy it also counts how the atoms share the space.", "Our own script averages the atoms' charges, and gives any maximum of the density on a bond between two like atoms of a non-metal or metalloid to those atoms.", "Electrons between the atoms, as in an electride, count as an atom's unless the density has a maximum there.", "The values leave out spin–orbit coupling."], "values": {"mean_charges_e": {"Lu": 1.62, "Pb": -0.88, "H": -0.74}, "mean_basin_volumes_Å3": {"Lu": 15.4, "Pb": 33.1, "H": 7.6}}, "structure": {"cell": {"a": 3.576, "c": 5.066}, "sites": [["Lu", "1a", 0, 0, 0], ["Pb", "1d", "1/3", "2/3", 0.5], ["H", "1e", "2/3", "1/3", 0]], "relaxed_in": "r²SCAN", "starting_structure": "a calculated one from the Open Quantum Materials Database"}, "ground_state": {"method": "r²SCAN", "program": "our DFT code", "energy_above_hull_meV_per_atom": 0, "magnetic_order": "none"}, "run_times": {"this_property": ["Our DFT code, r²SCAN single point with Bader charges (3 atoms, 4,693 k-points): 28 s on 4 vCPUs (Intel Xeon)."]}}